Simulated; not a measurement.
{"formula": "Ba6RhN2I3", "space_group": "C2/m", "property": "electric field gradients and quadrupole couplings", "method": {"name": "r²SCAN+rVV10", "program": "dft", "known_error": "In our tests on 74 crystals, 83 quadrupole couplings of various elements lay typically 10% from the measured ones, and within 25% four times in five, though small ones can be far off."}, "notes": ["The gradients are for atoms at rest. Vzz is the tensor's principal value of largest size. A coupling is the size of eQVzz/h, for the isotope's tabulated quadrupole moment Q (Stone, IAEA, INDC(NDS)-0833, 2021). A site's number counts its element's sites in the structure's order.", "Spin–orbit coupling is left out, which can move the gradients at and beside I. In our tests it moved some heavy elements' by next to nothing, and Bi's in Bi₂Se₃ by over half.", "The remaining notes are on the crystal's structure and ground state.", "In our tests on compounds of Rh, Ir, Pd, Pt or Au with oxygen or a halogen, the gap in r²SCAN+rVV10 was typically 30 to 50% narrower than HSE06's, which may itself be too wide."], "structure": {"cell": {"a": 7.427, "b": 12.868, "c": 8.626, "beta": 106.7}, "sites": [["Ba", "4i", 0.296, 0, 0.8233], ["Ba", "8j", 0.237, 0.1778, 0.1786], ["Rh", "2a", 0, 0, 0], ["N", "4g", 0, 0.3329, 0], ["I", "2d", 0, 0.5, 0.5], ["I", "4h", 0, 0.162, 0.5]], "relaxed_in": "r²SCAN+rVV10", "starting_structure": "a calculated one from the Alexandria database"}, "values": {"sites": {"Ba1": {"Vzz_1e21_V_per_m2": 8.46, "asymmetry": 0.66, "isotope": "137Ba", "quadrupole_coupling_size_MHz": 48.3, "highest_NQR_line_MHz": 25.8}, "Ba2": {"Vzz_1e21_V_per_m2": 8.37, "asymmetry": 0.61, "isotope": "137Ba", "quadrupole_coupling_size_MHz": 47.8, "highest_NQR_line_MHz": 25.3}, "Rh": {"Vzz_1e21_V_per_m2": -2.61, "asymmetry": 0.03}, "N": {"Vzz_1e21_V_per_m2": 0.93, "asymmetry": 0.04, "isotope": "14N", "quadrupole_coupling_size_MHz": 0.46, "highest_NQR_line_MHz": 0.349}, "I1": {"Vzz_1e21_V_per_m2": 10.9, "asymmetry": 0.44, "Vzz_axis": "at 38° to its shortest bond (to Ba)", "isotope": "127I", "quadrupole_coupling_size_MHz": 182, "highest_NQR_line_MHz": 52.6}, "I2": {"Vzz_1e21_V_per_m2": 10.9, "asymmetry": 0.21, "Vzz_axis": "at 41° to its shortest bond (to Ba)", "isotope": "127I", "quadrupole_coupling_size_MHz": 182, "highest_NQR_line_MHz": 54.0}}}, "ground_state": {"method": "r²SCAN+rVV10", "program": "dft", "energy_above_hull_meV_per_atom": 0, "magnetic_order": "none"}, "notes_on_the_results": {"notes": ["By Löwdin's projections, I1's p orbital along the axis of Vzz holds 1.71 electrons, and the two across it 1.80 each on average; I2's p orbital along the axis of Vzz holds 1.71 electrons, and the two across it 1.80 each on average. These counts move charge from anions to cations, so they compare only between sites with like neighbours, and to about 0.03 electron. In our tests an imbalance of under 0.2 electron followed the gradient poorly."]}, "run_times": {"this_property": ["r²SCAN+rVV10 single point with electric field gradients (12 atoms, 100 k-points): 7 s on 16 vCPUs (AMD EPYC).", "r²SCAN+rVV10 single point (12 atoms, 100 k-points): 20 s on 16 vCPUs (Intel Xeon).", "Together these used 7.2 vCPU-minutes."]}}